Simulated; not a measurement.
{"formula": "C13H15ClN4O3", "space_group": "P1", "property": "electric field gradients and quadrupole couplings", "method": {"name": "r²SCAN+rVV10", "program": "dft", "known_error": "In our tests on 74 crystals, 83 quadrupole couplings of various elements lay typically 10% from the measured ones, and within 25% four times in five, though small ones can be far off."}, "notes": ["The gradients are for atoms at rest. Vzz is the tensor's principal value of largest size. A coupling is the size of eQVzz/h, for the isotope's tabulated quadrupole moment Q (Stone, IAEA, INDC(NDS)-0833, 2021). A site's number counts its element's sites in the structure's order.", "Our tests had no ²H, and no ¹⁴N in a molecule. Where water or a CH₃, NH₃ or NH₄ group turns, a measured coupling is an average, and can be far smaller.", "The remaining notes are on the crystal's structure and ground state.", "In a crystal of molecules, the gap in r²SCAN+rVV10 was typically 35 to 45% narrower than by G₀W₀ in our tests."], "caution": "Some of these results are doubtful; see the notes after them.", "structure": {"cell": {"a": 6.806, "b": 8.64, "c": 12.555, "alpha": 76.6, "beta": 79.82, "gamma": 75.87}, "sites": [["C", "1a", 0, 0, 0], ["C", "1a", 0.003, 0.0061, 0.7151], ["C", "1a", 0.0652, 0.6883, 0.2405], ["C", "1a", 0.1777, 0.7112, 0.0315], ["C", "1a", 0.2156, 0.9835, 0.0296], ["C", "1a", 0.2213, 0.4492, 0.3015], ["C", "1a", 0.2662, 0.4747, 0.1855], ["C", "1a", 0.3083, 0.2963, 0.3566], ["C", "1a", 0.3317, 0.8226, -0.0016], ["C", "1a", 0.4241, 0.7502, 0.5183], ["C", "1a", 0.4499, 0.2248, 0.1905], ["C", "1a", 0.5392, 0.5798, 0.5023], ["C", "1a", 0.552, 0.679, 0.2918], ["C", "1a", 0.5914, 0.8457, 0.5093], ["C", "1a", 0.6093, 0.5338, 0.8451], ["C", "1a", 0.6764, 0.048, 0.8451], ["C", "1a", 0.7111, 0.4295, 0.3514], ["C", "1a", 0.7348, 0.5505, 0.5575], ["C", "1a", 0.7379, 0.4721, 0.2351], ["C", "1a", 0.7517, 0.5516, 0.7388], ["C", "1a", 0.757, 0.72, 0.5684], ["C", "1a", 0.8624, 0.3523, 0.1828], ["C", "1a", 0.8977, 0.1814, 0.3513], ["C", "1a", 0.9068, 0.9911, 0.8337], ["C", "1a", 0.9771, 0.4947, 0.753], ["C", "1a", 0.9755, 0.8255, 0.0015], ["H", "1a", 0.0175, 0.5687, 0.802], ["H", "1a", 0.0707, 0.5078, 0.6724], ["H", "1a", 0.1211, 0.0613, 0.1705], ["H", "1a", 0.169, 0.9715, 0.7115], ["H", "1a", 0.2164, 0.6129, 0.9856], ["H", "1a", 0.2774, 0.088, 0.9812], ["H", "1a", 0.309, 0.8089, 0.4628], ["H", "1a", 0.3451, 0.7373, 0.6026], ["H", "1a", 0.3693, 0.8403, 0.9089], ["H", "1a", 0.4714, 0.7723, 0.0367], ["H", "1a", 0.4543, 0.4856, 0.543], ["H", "1a", 0.4522, 0.5778, 0.8265], ["H", "1a", 0.4568, 0.7981, 0.2938], ["H", "1a", 0.5407, 0.1288, 0.149], ["H", "1a", 0.5381, 0.9489, 0.5514], ["H", "1a", 0.5816, 0.9962, 0.3668], ["H", "1a", 0.6109, 0.9739, 0.8072], ["H", "1a", 0.6135, 0.0362, 0.9321], ["H", "1a", 0.63, 0.4067, 0.8871], ["H", "1a", 0.64, 0.6041, 0.8995], ["H", "1a", 0.6354, 0.1751, 0.804], ["H", "1a", 0.8686, 0.4854, 0.512], ["H", "1a", 0.8421, 0.7901, 0.0555], ["H", "1a", 0.9093, 0.7442, 0.5359], ["H", "1a", 0.8809, 0.0646, 0.0548], ["H", "1a", 0.9622, 0.0607, 0.3946], ["H", "1a", 0.9492, 0.9261, 0.6763], ["H", "1a", 0.9578, 0.1313, 0.671], ["H", "1a", 0.9691, 0.8084, 0.2354], ["H", "1a", 1.0094, 0.3667, 0.7936], ["O", "1a", 0.2188, 0.9693, 0.144], ["O", "1a", 0.6757, 0.897, 0.3987], ["O", "1a", 0.6984, 0.4652, 0.6676], ["O", "1a", 0.7094, 0.7179, 0.6835], ["O", "1a", 0.9643, 0.8257, 0.8894], ["O", "1a", 0.9948, 0.0808, 0.8881], ["N", "1a", 0.0956, 0.5847, 0.3339], ["N", "1a", 0.1649, 0.63, 0.148], ["N", "1a", 0.3791, 0.3668, 0.1273], ["N", "1a", 0.4212, 0.1848, 0.3015], ["N", "1a", 0.5928, 0.5657, 0.386], ["N", "1a", 0.6359, 0.6282, 0.1999], ["N", "1a", 0.7865, 0.2866, 0.4121], ["N", "1a", 0.9401, 0.2079, 0.2405], ["Cl", "1a", 0.2696, 0.2461, 0.4987], ["Cl", "1a", 0.9232, 0.3878, 0.0417]], "relaxed_in": "r²SCAN+rVV10", "starting_structure": "a measured one from the Crystallography Open Database"}, "values": {"sites": {"C1": {"Vzz_1e21_V_per_m2": 3.48, "asymmetry": 0.11}, "C2": {"Vzz_1e21_V_per_m2": 0.76, "asymmetry": 0.15}, "C3": {"Vzz_1e21_V_per_m2": -3.07, "asymmetry": 0.41}, "C4": {"Vzz_1e21_V_per_m2": 3.64, "asymmetry": 0.31}, "C5": {"Vzz_1e21_V_per_m2": 3.18, "asymmetry": 0.34}, "C6": {"Vzz_1e21_V_per_m2": -1.29, "asymmetry": 0.73}, "C7": {"Vzz_1e21_V_per_m2": -2.03, "asymmetry": 0.6}, "C8": {"Vzz_1e21_V_per_m2": -2.71, "asymmetry": 0.25}, "C9": {"Vzz_1e21_V_per_m2": 1.14, "asymmetry": 0.61}, "C10": {"Vzz_1e21_V_per_m2": 0.92, "asymmetry": 0.55}, "C11": {"Vzz_1e21_V_per_m2": -2.57, "asymmetry": 0.92}, "C12": {"Vzz_1e21_V_per_m2": 3.61, "asymmetry": 0.24}, "C13": {"Vzz_1e21_V_per_m2": -3.07, "asymmetry": 0.4}, "C14": {"Vzz_1e21_V_per_m2": 3.14, "asymmetry": 0.37}, "C15": {"Vzz_1e21_V_per_m2": 0.72, "asymmetry": 0.04}, "C16": {"Vzz_1e21_V_per_m2": 0.49, "asymmetry": 0.9}, "C17": {"Vzz_1e21_V_per_m2": -2.04, "asymmetry": 0.55}, "C18": {"Vzz_1e21_V_per_m2": 3.41, "asymmetry": 0.56}, "C19": {"Vzz_1e21_V_per_m2": -1.33, "asymmetry": 0.69}, "C20": {"Vzz_1e21_V_per_m2": 3.82, "asymmetry": 0.99}, "C21": {"Vzz_1e21_V_per_m2": 3.5, "asymmetry": 0.14}, "C22": {"Vzz_1e21_V_per_m2": -2.71, "asymmetry": 0.18}, "C23": {"Vzz_1e21_V_per_m2": -2.72, "asymmetry": 0.9}, "C24": {"Vzz_1e21_V_per_m2": 3.88, "asymmetry": 0.99}, "C25": {"Vzz_1e21_V_per_m2": 0.6, "asymmetry": 0.74}, "C26": {"Vzz_1e21_V_per_m2": 3.4, "asymmetry": 0.42}, "H1": {"Vzz_1e21_V_per_m2": 2.75, "asymmetry": 0.02, "isotope": "2H", "quadrupole_coupling_size_MHz": 0.19, "highest_NQR_line_MHz": 0.143}, "H2": {"Vzz_1e21_V_per_m2": 2.81, "asymmetry": 0.04, "isotope": "2H", "quadrupole_coupling_size_MHz": 0.194, "highest_NQR_line_MHz": 0.147}, "H3": {"Vzz_1e21_V_per_m2": 3.17, "asymmetry": 0.17, "isotope": "2H", "quadrupole_coupling_size_MHz": 0.219, "highest_NQR_line_MHz": 0.173}, "H4": {"Vzz_1e21_V_per_m2": 2.82, "asymmetry": 0.03, "isotope": "2H", "quadrupole_coupling_size_MHz": 0.195, "highest_NQR_line_MHz": 0.147}, "H5": {"Vzz_1e21_V_per_m2": 2.68, "asymmetry": 0.07, "isotope": "2H", "quadrupole_coupling_size_MHz": 0.185, "highest_NQR_line_MHz": 0.142}, "H6": {"Vzz_1e21_V_per_m2": 2.63, "asymmetry": 0.05, "isotope": "2H", "quadrupole_coupling_size_MHz": 0.182, "highest_NQR_line_MHz": 0.138}, "H7": {"Vzz_1e21_V_per_m2": 2.8, "asymmetry": 0.01, "isotope": "2H", "quadrupole_coupling_size_MHz": 0.193, "highest_NQR_line_MHz": 0.146}, "H8": {"Vzz_1e21_V_per_m2": 2.73, "asymmetry": 0.02, "isotope": "2H", "quadrupole_coupling_size_MHz": 0.189, "highest_NQR_line_MHz": 0.143}, "H9": {"Vzz_1e21_V_per_m2": 2.77, "asymmetry": 0.03, "isotope": "2H", "quadrupole_coupling_size_MHz": 0.192, "highest_NQR_line_MHz": 0.145}, "H10": {"Vzz_1e21_V_per_m2": 2.68, "asymmetry": 0.03, "isotope": "2H", "quadrupole_coupling_size_MHz": 0.185, "highest_NQR_line_MHz": 0.14}, "H11": {"Vzz_1e21_V_per_m2": 2.68, "asymmetry": 0.07, "isotope": "2H", "quadrupole_coupling_size_MHz": 0.185, "highest_NQR_line_MHz": 0.142}, "H12": {"Vzz_1e21_V_per_m2": 2.81, "asymmetry": 0.03, "isotope": "2H", "quadrupole_coupling_size_MHz": 0.194, "highest_NQR_line_MHz": 0.147}, "H13": {"Vzz_1e21_V_per_m2": 2.89, "asymmetry": 0.08, "isotope": "2H", "quadrupole_coupling_size_MHz": 0.2, "highest_NQR_line_MHz": 0.154}, "H14": {"Vzz_1e21_V_per_m2": 2.82, "asymmetry": 0.09, "isotope": "2H", "quadrupole_coupling_size_MHz": 0.195, "highest_NQR_line_MHz": 0.151}, "H15": {"Vzz_1e21_V_per_m2": 2.65, "asymmetry": 0.06, "isotope": "2H", "quadrupole_coupling_size_MHz": 0.183, "highest_NQR_line_MHz": 0.14}, "H16": {"Vzz_1e21_V_per_m2": 3.21, "asymmetry": 0.17, "isotope": "2H", "quadrupole_coupling_size_MHz": 0.222, "highest_NQR_line_MHz": 0.176}, "H17": {"Vzz_1e21_V_per_m2": 2.79, "asymmetry": 0.02, "isotope": "2H", "quadrupole_coupling_size_MHz": 0.193, "highest_NQR_line_MHz": 0.146}, "H18": {"Vzz_1e21_V_per_m2": 2.83, "asymmetry": 0.04, "isotope": "2H", "quadrupole_coupling_size_MHz": 0.195, "highest_NQR_line_MHz": 0.148}, "H19": {"Vzz_1e21_V_per_m2": 2.83, "asymmetry": 0.02, "isotope": "2H", "quadrupole_coupling_size_MHz": 0.195, "highest_NQR_line_MHz": 0.147}, "H20": {"Vzz_1e21_V_per_m2": 2.82, "asymmetry": 0.03, "isotope": "2H", "quadrupole_coupling_size_MHz": 0.195, "highest_NQR_line_MHz": 0.148}, "H21": {"Vzz_1e21_V_per_m2": 2.77, "asymmetry": 0.02, "isotope": "2H", "quadrupole_coupling_size_MHz": 0.191, "highest_NQR_line_MHz": 0.144}, "H22": {"Vzz_1e21_V_per_m2": 2.66, "asymmetry": 0.06, "isotope": "2H", "quadrupole_coupling_size_MHz": 0.184, "highest_NQR_line_MHz": 0.141}, "H23": {"Vzz_1e21_V_per_m2": 2.52, "asymmetry": 0.06, "isotope": "2H", "quadrupole_coupling_size_MHz": 0.174, "highest_NQR_line_MHz": 0.133}, "H24": {"Vzz_1e21_V_per_m2": 2.66, "asymmetry": 0.04, "isotope": "2H", "quadrupole_coupling_size_MHz": 0.184, "highest_NQR_line_MHz": 0.14}, "H25": {"Vzz_1e21_V_per_m2": 2.66, "asymmetry": 0.05, "isotope": "2H", "quadrupole_coupling_size_MHz": 0.184, "highest_NQR_line_MHz": 0.14}, "H26": {"Vzz_1e21_V_per_m2": 2.83, "asymmetry": 0.1, "isotope": "2H", "quadrupole_coupling_size_MHz": 0.195, "highest_NQR_line_MHz": 0.151}, "H27": {"Vzz_1e21_V_per_m2": 2.79, "asymmetry": 0.03, "isotope": "2H", "quadrupole_coupling_size_MHz": 0.193, "highest_NQR_line_MHz": 0.146}, "H28": {"Vzz_1e21_V_per_m2": 2.77, "asymmetry": 0.04, "isotope": "2H", "quadrupole_coupling_size_MHz": 0.192, "highest_NQR_line_MHz": 0.145}, "H29": {"Vzz_1e21_V_per_m2": 2.89, "asymmetry": 0.09, "isotope": "2H", "quadrupole_coupling_size_MHz": 0.2, "highest_NQR_line_MHz": 0.154}, "H30": {"Vzz_1e21_V_per_m2": 2.72, "asymmetry": 0.02, "isotope": "2H", "quadrupole_coupling_size_MHz": 0.188, "highest_NQR_line_MHz": 0.142}, "O1": {"Vzz_1e21_V_per_m2": 15.8, "asymmetry": 0.98, "isotope": "17O", "quadrupole_coupling_size_MHz": 9.8, "highest_NQR_line_MHz": 2.6}, "O2": {"Vzz_1e21_V_per_m2": -16.4, "asymmetry": 0.95, "isotope": "17O", "quadrupole_coupling_size_MHz": 10.1, "highest_NQR_line_MHz": 2.7}, "O3": {"Vzz_1e21_V_per_m2": -18.9, "asymmetry": 0.9, "isotope": "17O", "quadrupole_coupling_size_MHz": 11.7, "highest_NQR_line_MHz": 3.15}, "O4": {"Vzz_1e21_V_per_m2": -18.8, "asymmetry": 0.87, "isotope": "17O", "quadrupole_coupling_size_MHz": 11.7, "highest_NQR_line_MHz": 3.15}, "O5": {"Vzz_1e21_V_per_m2": -19.0, "asymmetry": 0.9, "isotope": "17O", "quadrupole_coupling_size_MHz": 11.8, "highest_NQR_line_MHz": 3.16}, "O6": {"Vzz_1e21_V_per_m2": -18.8, "asymmetry": 0.91, "isotope": "17O", "quadrupole_coupling_size_MHz": 11.6, "highest_NQR_line_MHz": 3.12}, "N1": {"Vzz_1e21_V_per_m2": -7.54, "asymmetry": 0.22, "isotope": "14N", "quadrupole_coupling_size_MHz": 3.73, "highest_NQR_line_MHz": 3.0}, "N2": {"Vzz_1e21_V_per_m2": -5.82, "asymmetry": 0.04, "isotope": "14N", "quadrupole_coupling_size_MHz": 2.88, "highest_NQR_line_MHz": 2.19}, "N3": {"Vzz_1e21_V_per_m2": -8.83, "asymmetry": 0.09, "isotope": "14N", "quadrupole_coupling_size_MHz": 4.36, "highest_NQR_line_MHz": 3.36}, "N4": {"Vzz_1e21_V_per_m2": -7.78, "asymmetry": 0.14, "isotope": "14N", "quadrupole_coupling_size_MHz": 3.85, "highest_NQR_line_MHz": 3.01}, "N5": {"Vzz_1e21_V_per_m2": -5.77, "asymmetry": 0.04, "isotope": "14N", "quadrupole_coupling_size_MHz": 2.85, "highest_NQR_line_MHz": 2.17}, "N6": {"Vzz_1e21_V_per_m2": -7.46, "asymmetry": 0.23, "isotope": "14N", "quadrupole_coupling_size_MHz": 3.69, "highest_NQR_line_MHz": 2.98}, "N7": {"Vzz_1e21_V_per_m2": -8.92, "asymmetry": 0.09, "isotope": "14N", "quadrupole_coupling_size_MHz": 4.41, "highest_NQR_line_MHz": 3.4}, "N8": {"Vzz_1e21_V_per_m2": -7.86, "asymmetry": 0.12, "isotope": "14N", "quadrupole_coupling_size_MHz": 3.88, "highest_NQR_line_MHz": 3.03}, "Cl1": {"Vzz_1e21_V_per_m2": 34.7, "asymmetry": 0.18, "Vzz_axis": "towards a neighbouring C", "isotope": "35Cl", "quadrupole_coupling_size_MHz": 68.6, "highest_NQR_line_MHz": 34.5}, "Cl2": {"Vzz_1e21_V_per_m2": 34.9, "asymmetry": 0.2, "Vzz_axis": "towards a neighbouring C", "isotope": "35Cl", "quadrupole_coupling_size_MHz": 68.9, "highest_NQR_line_MHz": 34.7}}}, "ground_state": {"method": "r²SCAN+rVV10", "program": "dft", "energy_above_hull_meV_per_atom": 264, "magnetic_order": "none"}, "notes_on_the_results": {"notes": ["By Löwdin's projections, Cl1's p orbital along the axis of Vzz holds 1.26 electrons, and the two across it 1.92 each on average; Cl2's p orbital along the axis of Vzz holds 1.26 electrons, and the two across it 1.92 each on average. These counts move charge from anions to cations, so they compare only between sites with like neighbours, and to about 0.03 electron. In our tests such counts followed large changes of a gradient, but not always those of about 10%.", "Where the asymmetry is near 1, Vzz's sign and axis say little."]}, "run_times": {"this_property": ["r²SCAN+rVV10 single point with electric field gradients (72 atoms, 72 k-points): 83 s on 16 vCPUs (Intel Xeon).", "r²SCAN+rVV10 single point (72 atoms, 72 k-points): 53 s on 16 vCPUs (AMD EPYC).", "Together these used 36 vCPU-minutes."]}}